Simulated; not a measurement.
{"material": "amorphous SiO₂/largely crystalline HfO₂ with an oxide layer of 75% Tb and 25% Ca", "family": "dipole layers between amorphous silica and largely crystalline hafnia", "design": {"dopant": "Tb", "codopant": "Ca", "share": 25}, "added_cations_1e14_per_cm2": {"Ca": 1.81, "Tb": 5.44}, "method": "Learned potentials made this structure. NEP89 quenched the two films, and PET-MAD relaxed them, and then, with every mass set to 25 u, melted the middle of the stack at 5000 K, held it at 3200 K for 4.5 ps, cooled it to 1400 K in 9 ps and then to 100 K, and relaxed it. r²SCAN in our DFT code at 500 eV (PAW, Γ point, dipole correction) then relaxed it for up to 12 steps, towards 0.12 eV/Å. Atoms tagged 0 stayed where the potentials put them, and those tagged 2 moved as one body. The undoped stacks' and crystalline oxides' values were calculated beforehand in our DFT code, with the same PAW files. A threshold shift is the vacuum step of a blank, which is the same stack with a layer of HfO₂, less this stack's. The learned potential is poor for open 4f shells, so it melted Y in place of Tb, and only the DFT relaxation tells the two apart. There Tb is trivalent, with its 4f electrons held in the core, so their levels are left out of the gap.", "check_against_measurements": "This method missed its check: for six elements, differences between mean shifts were 0.32 V off, where 0.25 was allowed and predicting no change gives 0.44. That supports a large change's direction, and not its size. The other quantities are unchecked. No measured shift was compared for Ca. No measured shift was compared for Tb.", "limits": "There is no silicon channel, gate metal or fixed charge, and the layer was put at the interface by hand. The potentials have no explicit long-range electrostatics. PET-MAD's energies favour large dipoles more than r²SCAN's do, so it probably exaggerates differences between layers. The slab's free faces can set its gap. The melt's height is fixed by an assumed volume for each oxide, which the added thickness mostly repeats.", "note": "This is one small glass. Its step scatters from glass to glass by 0.6 to 1.2 V, depending on the layer, so only the mean of many is a prediction. A state's shares are as our DFT code divides it among the atoms, and another division would give other shares.", "caution": "Some of these results are doubtful; see the notes after them.", "zero_of_the_shifts": "The blank only adds HfO₂ to HfO₂, which should shift nothing, yet its vacuum step lies 0.26 ± 0.05 V from that of the stack with no layer, for an unknown cause. So the zero of these shifts is unsure by about that much, and those from the blank were mostly more negative than the measured ones.", "threshold_shift_of_all_cells_V": {"mean": -0.544, "standard_error": 0.074, "cells": 127, "mean_from_the_stack_with_no_layer": -0.282}, "r2SCAN": {"vacuum_step_hafnia_less_silica_eV": -2.262, "slab_gap_eV": 3.164, "highest_filled_state_shares": {"Si": 0.04, "O": 0.94, "Hf": 0.0, "Tb": 0.0, "Ca": 0.02}, "lowest_empty_state_shares": {"Si": 0.0, "O": 0.4, "Hf": 0.6, "Tb": 0.0, "Ca": 0.0}, "threshold_shift_V": 0.995, "largest_force_left_eV_per_angstrom": 0.171, "dopants": {"Ca": {"effective_coordination_number": 4.22, "oxygen_bond_angstrom": 2.332, "share_of_its_oxygens_on_Si": 0.8, "share_of_its_oxygens_on_Hf": 0.2}, "Tb": {"effective_coordination_number": 5.32, "oxygen_bond_angstrom": 2.289, "share_of_its_oxygens_on_Si": 0.7, "share_of_its_oxygens_on_Hf": 0.37}}, "Si_O_Si_bridges": 39, "oxygens_on_one_Si": 18, "O_O_bonds": 0}, "structure_from_the_learned_potentials": {"cell_angstrom": [10.5, 10.5, 29.0], "elements": "Si O Si O O O O O O Si O O Si O O O Si O O O Si O O O Si O O O O O Si O Si Si Si Si Si Si O O O O O Si Si O O O Si O O Si O Si Si O O Si O Si O O O O Si O O O O O Si O O O O Hf O O O O Hf O O Hf O Hf Hf O O O O O Hf O Hf O Hf O Hf Hf Hf O Hf O Hf O Hf O Hf O O Hf O O Hf O Hf O O O O O O Hf Hf Hf Hf O O O O Hf O O O O O O O O O Hf O O Tb O O O O Tb Tb Tb O O O O O Tb O O Tb Ca Ca", "tags": "1101011001111011100000001111101011110001110010010010100110011011100100011222211212221212111121121112121222112221121122111211122112222222111122121111111111111111111", "positions_angstrom": [[3.611, 0.186, 14.14], [9.71, 3.586, 11.441], [9.562, 9.841, 6.53], [10.473, 9.019, 11.754], [8.583, 8.67, 5.921], [2.713, 4.206, 14.798], [0.916, 2.046, 12.446], [3.155, 3.699, 8.085], [9.185, 4.072, 5.825], [3.809, 3.036, 14.805], [1.998, 0.225, 10.075], [1.766, 8.193, 9.937], [8.031, 8.189, 9.64], [2.905, 9.26, 7.817], [4.22, 9.437, 10.11], [5.651, 3.361, 9.94], [2.693, 9.442, 9.414], [1.441, 1.63, 7.52], [7.373, 2.01, 6.004], [2.531, 6.176, 7.535], [7.741, 3.559, 6.456], [5.068, 5.57, 7.814], [2.299, 7.861, 5.594], [6.284, 1.317, 8.276], [0.802, 3.247, 11.35], [1.303, 2.996, 9.861], [9.59, 7.776, 9.566], [4.841, 3.15, 13.577], [8.572, 1.136, 12.31], [8.574, 0.166, 7.546], [7.732, 10.434, 11.572], [7.752, 3.458, 8.111], [4.837, 9.82, 11.532], [6.764, 2.635, 9.126], [9.211, 1.084, 16.15], [8.375, 2.683, 11.581], [7.122, 0.737, 7.019], [2.515, 6.272, 5.917], [0.587, 4.054, 7.54], [3.686, 0.052, 12.467], [7.343, 3.369, 12.566], [3.536, 5.514, 9.938], [2.121, 0.061, 5.616], [1.067, 1.28, 5.951], [6.884, 7.903, 12.398], [4.037, 5.784, 5.44], [10.129, 0.573, 5.617], [0.452, 6.499, 11.399], [3.575, 5.255, 8.369], [0.416, 9.106, 7.041], [0.177, 1.91, 16.085], [7.108, 8.424, 6.62], [1.629, 4.394, 12.193], [5.492, 5.781, 6.254], [1.964, 9.177, 6.491], [7.952, 9.758, 10.138], [6.116, 0.38, 11.676], [1.657, 3.068, 8.257], [7.347, 8.009, 8.18], [1.273, 5.964, 12.672], [7.302, 7.364, 10.901], [6.373, 9.893, 6.461], [5.336, 8.468, 12.291], [2.528, 6.703, 13.311], [0.325, 7.908, 10.628], [0.985, 2.749, 5.242], [1.237, 5.369, 5.369], [7.911, 2.073, 10.178], [6.233, 7.219, 5.988], [6.572, 4.59, 5.928], [0.334, 4.105, 5.939], [6.974, 7.118, 13.775], [9.69, 10.164, 15.559], [2.375, 8.031, 21.937], [0.612, 3.098, 23.752], [4.124, 6.918, 22.224], [5.87, 5.511, 21.738], [4.208, 4.109, 19.874], [4.061, 1.439, 19.972], [7.628, 0.291, 23.689], [5.847, 10.458, 19.529], [4.12, 3.102, 23.751], [0.618, 0.289, 23.695], [4.118, 1.667, 22.226], [5.909, 1.375, 18.147], [0.624, 6.915, 22.231], [9.352, 5.207, 19.635], [7.616, 3.101, 23.748], [8.024, 1.905, 15.465], [9.3, 6.63, 18.15], [10.225, 9.349, 18.525], [2.394, 6.531, 18.048], [9.366, 4.25, 23.326], [0.599, 1.124, 20.029], [5.896, 5.272, 19.664], [2.362, 0.254, 21.741], [9.298, 0.175, 19.624], [4.123, 9.408, 19.79], [7.531, 2.719, 18.472], [2.366, 4.25, 23.326], [2.461, 0.214, 19.559], [5.868, 2.782, 21.931], [0.604, 7.607, 18.219], [4.116, 5.542, 23.692], [0.614, 1.664, 22.223], [4.13, 8.35, 23.752], [7.503, 7.817, 18.29], [0.648, 6.696, 20.084], [5.869, 4.252, 23.32], [7.624, 8.35, 23.75], [5.874, 8.034, 21.929], [4.078, 7.894, 18.322], [2.939, 1.632, 14.519], [9.367, 5.51, 21.745], [2.48, 5.217, 19.635], [4.023, 7.589, 16.224], [9.377, 9.503, 23.321], [9.377, 8.032, 21.937], [5.975, 3.93, 18.072], [0.693, 4.559, 16.376], [7.645, 9.393, 19.593], [0.629, 8.347, 23.758], [5.852, 6.645, 18.174], [4.272, 2.742, 18.219], [0.775, 3.189, 17.749], [7.619, 1.666, 22.22], [5.877, 9.5, 23.321], [7.623, 6.632, 20.091], [5.739, 9.121, 17.843], [5.871, 0.258, 21.738], [7.615, 5.543, 23.698], [7.624, 6.917, 22.225], [4.12, 0.291, 23.694], [2.365, 2.778, 21.94], [9.372, 0.257, 21.734], [2.36, 5.506, 21.742], [2.252, 9.138, 18.181], [7.649, 1.437, 20.085], [4.09, 6.671, 20.055], [7.618, 4.108, 19.976], [0.618, 5.539, 23.702], [2.375, 9.5, 23.326], [8.867, 1.087, 17.781], [9.366, 2.785, 21.932], [0.638, 3.587, 14.441], [7.738, 8.08, 16.335], [2.638, 3.931, 17.993], [0.684, 4.172, 19.62], [5.125, 10.469, 14.651], [1.309, 10.149, 16.35], [5.824, 8.4, 15.424], [6.556, 1.872, 13.888], [0.738, 7.88, 16.189], [2.293, 1.352, 17.864], [7.817, 9.245, 12.711], [9.259, 3.705, 18.108], [4.555, 2.77, 16.184], [1.403, 0.01, 12.074], [2.37, 9.728, 14.485], [0.259, 5.737, 13.964], [2.254, 6.336, 15.533], [9.319, 7.879, 14.78], [4.682, 4.507, 11.437]]}, "structure_after_r2SCAN": {"cell_angstrom": [10.5, 10.5, 29.0], "elements": "Si O Si O O O O O O Si O O Si O O O Si O O O Si O O O Si O O O O O Si O Si Si Si Si Si Si O O O O O Si Si O O O Si O O Si O Si Si O O Si O Si O O O O Si O O O O O Si O O O O Hf O O O O Hf O O Hf O Hf Hf O O O O O Hf O Hf O Hf O Hf Hf Hf O Hf O Hf O Hf O Hf O O Hf O O Hf O Hf O O O O O O Hf Hf Hf Hf O O O O Hf O O O O O O O O O Hf O O Tb O O O O Tb Tb Tb O O O O O Tb O O Tb Ca Ca", "tags": "1101011001111011100000001111101011110001110010010010100110011011100100011222211212221212111121121112121222112221121122111211122112222222111122121111111111111111111", "positions_angstrom": [[3.746, -0.464, 13.968], [9.763, 3.29, 11.713], [9.562, 9.841, 6.53], [10.511, 8.464, 11.895], [8.583, 8.67, 5.921], [2.569, 3.525, 14.594], [0.969, 1.643, 12.356], [3.155, 3.699, 8.085], [9.185, 4.072, 5.825], [3.672, 2.393, 14.442], [2.166, 0.234, 10.092], [1.848, 8.271, 10.086], [8.199, 8.033, 9.548], [2.905, 9.26, 7.817], [4.358, 9.294, 9.91], [5.68, 3.371, 9.963], [2.793, 9.441, 9.393], [1.441, 1.63, 7.52], [7.373, 2.01, 6.004], [2.531, 6.176, 7.535], [7.741, 3.559, 6.456], [5.068, 5.57, 7.814], [2.299, 7.861, 5.594], [6.284, 1.317, 8.276], [0.805, 2.857, 11.301], [1.155, 2.829, 9.776], [9.761, 7.605, 9.436], [4.579, 2.506, 13.124], [8.618, 0.836, 12.287], [8.574, 0.166, 7.546], [7.798, 10.115, 11.612], [7.752, 3.458, 8.111], [4.963, 9.503, 11.359], [6.784, 2.63, 9.15], [9.405, 0.657, 15.81], [8.366, 2.426, 11.708], [7.122, 0.737, 7.019], [2.515, 6.272, 5.917], [0.587, 4.054, 7.54], [3.764, -0.424, 12.318], [7.424, 3.045, 12.822], [3.478, 5.5, 9.93], [2.121, 0.061, 5.616], [1.067, 1.28, 5.951], [6.964, 7.502, 12.175], [4.037, 5.784, 5.44], [10.129, 0.573, 5.617], [0.762, 6.114, 11.044], [3.575, 5.255, 8.369], [0.416, 9.106, 7.041], [0.295, 1.565, 15.673], [7.108, 8.424, 6.62], [1.733, 3.967, 12.044], [5.492, 5.781, 6.254], [1.964, 9.177, 6.491], [8.188, 9.555, 10.168], [6.2, 0.065, 11.594], [1.657, 3.068, 8.257], [7.347, 8.009, 8.18], [1.562, 5.591, 12.339], [7.52, 7.084, 10.712], [6.373, 9.893, 6.461], [5.442, 8.088, 11.992], [2.965, 6.054, 12.948], [0.434, 7.612, 10.57], [0.985, 2.749, 5.242], [1.237, 5.369, 5.369], [7.93, 2.086, 10.222], [6.233, 7.219, 5.988], [6.572, 4.59, 5.928], [0.334, 4.105, 5.939], [7.016, 6.579, 13.451], [9.883, 9.798, 15.1], [2.604, 7.376, 21.518], [0.841, 2.442, 23.333], [4.353, 6.262, 21.804], [6.099, 4.856, 21.319], [4.424, 3.488, 19.434], [4.316, 0.845, 19.556], [7.857, -0.365, 23.27], [6.079, 9.874, 19.099], [4.349, 2.446, 23.331], [0.848, -0.367, 23.276], [4.347, 1.011, 21.806], [6.104, 0.774, 17.678], [0.853, 6.259, 21.811], [9.554, 4.574, 19.225], [7.845, 2.445, 23.329], [8.086, 1.523, 15.49], [9.497, 5.985, 17.758], [10.321, 8.654, 18.139], [2.622, 5.988, 17.651], [9.596, 3.595, 22.906], [0.833, 0.452, 19.637], [6.126, 4.656, 19.218], [2.592, -0.401, 21.321], [9.51, -0.455, 19.231], [4.359, 8.818, 19.384], [7.75, 2.1, 17.981], [2.595, 3.594, 22.906], [2.7, -0.368, 19.161], [6.097, 2.127, 21.511], [0.781, 6.982, 17.788], [4.346, 4.886, 23.272], [0.843, 1.009, 21.804], [4.359, 7.694, 23.333], [7.774, 7.232, 17.895], [0.878, 6.062, 19.672], [6.098, 3.596, 22.9], [7.853, 7.695, 23.331], [6.104, 7.379, 21.509], [4.308, 7.312, 17.939], [2.925, 0.888, 14.43], [9.596, 4.855, 21.325], [2.71, 4.637, 19.207], [4.251, 7.053, 15.883], [9.606, 8.847, 22.902], [9.607, 7.377, 21.517], [6.18, 3.328, 17.605], [0.745, 4.288, 16.123], [7.844, 8.784, 19.224], [0.858, 7.692, 23.338], [6.104, 6.068, 17.758], [4.472, 2.152, 17.793], [1.004, 2.745, 17.29], [7.848, 1.011, 21.8], [6.106, 8.844, 22.901], [7.851, 5.995, 19.687], [5.982, 8.539, 17.452], [6.1, -0.398, 21.319], [7.844, 4.887, 23.278], [7.853, 6.262, 21.805], [4.35, -0.365, 23.274], [2.594, 2.123, 21.521], [9.602, -0.398, 21.314], [2.589, 4.851, 21.323], [2.406, 8.575, 17.842], [7.849, 0.82, 19.639], [4.328, 6.048, 19.642], [7.811, 3.475, 19.52], [0.847, 4.884, 23.283], [2.604, 8.844, 22.906], [9.209, 0.485, 17.44], [9.595, 2.129, 21.512], [0.403, 3.384, 14.137], [8.051, 7.565, 15.968], [2.896, 3.422, 17.501], [0.936, 3.563, 19.193], [5.267, 9.951, 14.469], [1.488, 9.66, 16.028], [6.08, 7.892, 15.126], [6.395, 1.59, 14.036], [0.928, 7.401, 15.819], [2.545, 0.808, 17.476], [7.821, 8.863, 12.683], [9.482, 3.109, 17.722], [4.762, 2.228, 15.65], [1.466, -0.404, 11.992], [2.602, 8.96, 14.275], [0.526, 5.584, 13.638], [2.469, 5.859, 15.184], [9.598, 7.548, 14.281], [4.449, 4.317, 11.431]]}, "notes_on_the_results": {"known_limit": "Where our DFT code holds a lanthanide's 4f shell in the core, it uses pslibrary's PAW files with an added f projector. That projector was set by agreement with VASP, so a repeat in VASP isn't wholly independent. "}, "run_times": ["melt and quench of 2 cells with the learned potential PET-MAD, 64 runs (163 atoms): 2,043 to 5,479 s each on 4 vCPUs (AMD EPYC, Intel Xeon).", "r²SCAN relaxation in our DFT code, 127 runs (163 atoms): 131 to 1,026 s each on 16 vCPUs (AMD EPYC, Intel Xeon).", "HSE06 single point in our DFT code, 4 runs (163 atoms): 568 to 912 s each on 16 vCPUs (AMD EPYC, Intel Xeon)."]}